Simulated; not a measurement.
{"formula": "AlBO3", "space_group": "R-3c", "property": "quasiparticle band gap", "method": {"name": "G₀W₀ from r²SCAN, without phonons or spin–orbit coupling", "program": "dft", "known_error": "In our tests on 11 crystals to which it gave over 7 eV, G₀W₀ from r²SCAN missed the measured band gap by 0.45 eV on average and by up to 0.9, and was too wide in all five oxides and too narrow in three of four fluorides."}, "notes": ["Excitons absorb light below this gap: by some tens of meV in a covalent semiconductor, by up to several tenths of an eV in an oxide, and by 1 to 4 eV where molecular ions or separate groups, such as NO₂⁻ or VO₄³⁻, hold them.", "The DFT code gives the quasiparticle levels, and our own scripts extrapolate them in plane waves and k-points and interpolate them onto a denser mesh of k-points.", "Coordinates of k are in the reciprocal axes of the conventional cell."], "structure": {"cell": {"a": 4.465, "c": 13.753}, "sites": [["Al", "6b", 0, 0, 0], ["B", "6a", 0, 0, 0.25], ["O", "18e", 0.3085, 0, 0.25]], "relaxed_in": "r²SCAN", "starting_structure": "a measured one from the Crystallography Open Database"}, "values": {"band_gap_eV": 9.44, "gap_type": "indirect", "valence_top_at": "Γ", "conduction_bottom_at": "near k = (0, 0, 0.75)", "least_direct_gap_eV": 9.57, "least_direct_gap_at": "near k = (0.02, 0, 0.52)", "numerical_error_eV": 0.09, "quasiparticle_weight_at_valence_top": 0.82, "quasiparticle_weight_at_conduction_bottom": 0.86, "gap_between_the_same_states_in_r²SCAN_eV": 6.85, "gap_between_the_same_states_with_bare_exchange_eV": 17.6}, "ground_state": {"method": "r²SCAN", "program": "dft", "energy_above_hull_meV_per_atom": 2, "band_gap_eV": 6.85, "magnetic_order": "none"}, "notes_on_the_results": {"notes": ["On 64 k-points, with the screening and the empty bands cut off at 100 eV, G₀W₀'s gap is an unconverged 8.85 eV. Extrapolating the mesh, from 32 and 64 points, changes that by 0.00 eV. Extrapolating the basis, by runs with harder PAW files and cutoffs of up to 400 eV on a coarser mesh, and by a remainder that is fitted to higher cutoffs in small cells, changes it by +0.59 eV. The numerical error is about ±0.09 eV, mostly from the basis.", "Leaving out phonons usually makes so wide a gap wider than the real one, but G₀W₀ itself can fall short here, and the two errors then partly cancel: against measured gaps with the phonons' narrowing removed, G₀W₀ from r²SCAN was 0.3 eV too narrow in MgO and 0.9 in LiF."]}, "run_times": {"this_property": ["G₀W₀@r²SCAN quasiparticle energies with their ground state, 6 runs (10 atoms): from 11 s (2×2×2 k-mesh, 204 bands, 100 eV screening cutoff) to 86 s (2×2×2 k-mesh, 1,470 bands, 400 eV screening cutoff) on 4 vCPUs (Intel Xeon), summing to 3.2 min.", "r²SCAN single point with band energies (10 atoms, 100 k-points, bands at 9 k-points): 3 s on 4 vCPUs (AMD EPYC 9R45).", "Together these used 13 vCPU-minutes."]}}